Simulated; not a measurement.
{"formula": "Ti12Zn3Sb", "space_group": "Pmmm", "property": "Mössbauer parameters", "of": {"nucleus": "121Sb"}, "method": {"name": "r²SCAN", "program": "dft", "known_error": "In our tests its isomer shifts missed 16 measured ones by 0.5 mm/s on average, and its quadrupole couplings missed 83 measured ones of various elements, three of them Sb's, by 10% in the median."}, "notes": ["The parameters are for atoms at rest. Velocities are for the γ ray of 37.13 keV. The coupling is eQVzz, for the ground level's tabulated quadrupole moment Q of −543 mb (Stone, IAEA, INDC(NDS)-0833, 2021).", "The hyperfine field rests on the calculated magnetic order, leaves out its orbital and dipolar parts, and isn't given as a value. At Sb in Pd₂MnSb it was 15% too large (Phys. Rev. C 13, OSTI 7362589).", "The isomer shift is against InSb, from the density at the nucleus by a straight line that is fitted to the measured shifts of 16 sites. In our tests that line put InSb itself at +0.47 mm/s, and not at zero. How well it ranks similar crystals hasn't been tested.", "Spin–orbit coupling is left out, which can move the gradients at and beside Sb. In our tests it moved some heavy elements' by next to nothing, and Bi's in Bi₂Se₃ by over half.", "The gradients are those of the magnetic state, whose order, uneven filling of the orbitals or slight distortion can give a site a gradient or an asymmetry that the structure's symmetry forbids."], "caution": "The crystal's structure or ground state is in some doubt; see the notes after the results.", "structure": {"cell": {"a": 5.072, "b": 5.113, "c": 10.183}, "sites": [["Ti", "2i", 0.2514, 0, 0], ["Ti", "2j", 0.2445, 0, 0.5], ["Ti", "2r", 0, 0.5, 0.1218], ["Ti", "2r", 0, 0.5, 0.3669], ["Ti", "4v", 0.5, 0.247, 0.2447], ["Zn", "1f", 0.5, 0.5, 0], ["Zn", "2q", 0, 0, 0.2495], ["Sb", "1h", 0.5, 0.5, 0.5]], "relaxed_in": "r²SCAN", "starting_structure": "a calculated one from the Alexandria database"}, "values": {"sites": {"Sb": {"isomer_shift_mm_per_s": 2.77, "quadrupole_coupling_mm_per_s": -0.97, "Vzz_1e21_V_per_m2": 2.2, "asymmetry": 0.05, "Vzz_axis": "along c", "contact_hyperfine_field_T": null}}}, "ground_state": {"method": "r²SCAN", "program": "dft", "energy_above_hull_meV_per_atom": 19, "magnetic_order": "antiferromagnetic", "kind_of_order_is_decided_in_this_method": false}, "notes_on_the_results": {"notes": ["At Sb the calculation gives a contact hyperfine field of zero.", "By Löwdin's projections, Sb's valence shell holds 1.50 s and 3.93 p electrons, of which the p orbital along the axis of Vzz holds 1.31 electrons, and the two across it 1.31 each on average. These counts move charge from anions to cations, so they compare only between sites with like neighbours, and to about 0.03 electron. In our tests an imbalance of under 0.2 electron followed the gradient poorly. In a few test crystals an s electron was worth about −19 mm/s of shift, and a p electron +1.", "The remaining notes are on the crystal's structure and ground state.", "The magnetic order is undecided, since the lowest states are too close to rank with confidence. DFT often gives a metal weak moments that the real one lacks, so this one's may not be real."]}, "run_times": {"this_property": ["r²SCAN single point with electric field gradients, 2 runs (32 atoms, spin-polarised): 82 s (108 k-points) and 1.9 min (192 k-points) on 16 vCPUs (AMD EPYC).", "r²SCAN single point (32 atoms, 192 k-points, spin-polarised): 2.5 min on 16 vCPUs (AMD EPYC).", "Together these used 92 vCPU-minutes."]}}